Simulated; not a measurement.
{"step": "MoCp(CO)2(NO)* + O* → Mo(cyclo[CCHCHCHCH])(CO)2(NO)* + OH*", "covered_by": "O*, 8 in the cell, or 4.6 a nm²", "abbreviations": {"Cp": "cyclopentadienyl, C5H5"}, "face": "Mo(110)", "about": "Part of a network of reactions for the thermal atomic layer deposition of Mo on itself. The slab was cut from the crystal at rev-vdW-DF2's lattice (a = 3.149 Å), and is 6.7 Å thick, with its lowest 50% of atoms held. In rev-vdW-DF2's tests of this slab with Cl, CO and an adatom, a finer k-mesh than the energies' moved an energy of adsorption by up to 0.03 eV (1.5%), a wider cell (where the site was the same) by 0.02 eV (0.8%), and more held layers by 0.02 eV (0.9%), where the percentages are of those energies' mean size. ", "method": "Plane-wave PAW DFT in our DFT code. rev-vdW-DF2 made the structures and vibrations, from starts that learned potentials proposed, and r²SCAN+rVV10, optB88-vdW and RPBE are single points on those structures. optB88-vdW is close kin to rev-vdW-DF2, so their agreement shows little. RPBE has no dispersion, so it binds large fragments too weakly, to the slab and to each other. A star marks what is adsorbed. Energies are electronic, with no zero-point energy unless they say so. PET-MAD ran with D3 dispersion. The slab is Mo100, with its lowest 50 atoms held, in a cell of 1.75 nm² by 25 Å, with a dipole correction. Its k-mesh is 2×2 shifted for structures and 3×3 for energies, which are extrapolated from a Gaussian smearing of 0.2 eV. Each energy had a search for lower electronic states. rev-vdW-DF2's also tested for a magnet, and the other methods have spin only where it found one. In a bond or a structure the slab's atoms are marked (s) and the layer's (l), and z is from the slab's highest atom under the layer alone. Atoms count as bonded within 1.22 times the sum of their covalent radii plus 0.1 Å, and hollows of different stacking aren't told apart. Wavenumbers are with the slab held still, so by the reduced mass the stretch of a bond to one of its atoms is too low, by up to about half where that atom is much the lighter. The layer is held still too, so the stretch of a heavy atom's bond to one of its light atoms can be several times too low. The layer's copies are spectators, and whatever the equation names is added to them. Every structure has that same count, which stay whole on the slab but are arranged anew, and its energy is taken against the layer alone, as its own search arranged it, which needn't be the lowest way. What is added can squeeze the spectators into the rest of a small cell, which can cost more than on a wide face at this coverage. Only a metal atom that is added, bare or in a complex, may bond to spectators, and not if one of its ligands is their like. Any other bond to one counts as another species, and so as another step. Whether such a layer would form, or last at a process's temperature, isn't tested here. Each reactant and product is at its lowest found, in a cell of its own with the whole layer. But MoCp(CO)2(NO)* was sought by landing the free molecule, so a lower form may lie behind a barrier. A path may pass through such a form, and the values still count from the given one.", "the_layer_alone_in_rev-vdW-DF2": {"copies_by_their_bonds": {"O to 3 Mo": 8}}, "search": "The learned potential PET-MAD began 18 scans and 40 guesses with the bonds half made, tried tops in 112 further arrangements of the spectators, and refined the lowest. A further search put DFT's top on the clean face among the spectators. DFT tried only the lowest few paths, and a lower one may exist. Moves between sites, of the spectators too, are taken to be faster than the step.", "known_errors": ["Against 15 barriers of small molecules on Ru, Rh, Ir and NiAl, derived from measurements (three are those of functionals that match molecular beams, one of them RPBE), the mean absolute error was 0.41 eV (46% of the mean size) in rev-vdW-DF2, 0.50 (55%) in r²SCAN+rVV10, 0.35 (39%) in optB88-vdW and 0.16 (18%) in RPBE. On average rev-vdW-DF2 put the 7 from the gas 0.56 eV (77%) too low, the 5 splittings on the surface 0.29 eV (31%) too low and the 3 recombinations 0.28 eV (22%) too high. In rev-vdW-DF2, 29 differences between them of over 0.2 eV (0.87 on average) were 58% off, and 86% had the right sign. So rev-vdW-DF2 missed our pass mark (0.2 eV and 25%, with differences under 50% off and 85% right in sign). RPBE met it. Trends between faces are barely tested. No measured case had a halogen, a precursor or a large ligand, or was on Mo or a silicide.", "In all 26 whole reactions that were checked against tabulated enthalpies (of metal halides, carbonyls and RuO₄), all four methods put the way from the gaseous precursor to the film too far uphill, by a mean 1.6 to 1.9 eV a molecule (47% to 57% of the mean size). Their spread doesn't show this error, and how it's shared among the steps is unknown.", "That check is of clean faces. Among spectators only two values were checked, water's binding among O on Ru and CO's barrier to burning among O on Rh (with 0.44 of a layer, against the measured 0.5), and the mean absolute error was 0.18 eV (20% of the mean size) in rev-vdW-DF2, 0.33 (37%) in r²SCAN+rVV10, 0.18 (21%) in optB88-vdW and 0.27 (30%) in RPBE. These are too few for a pass.", "A lower arrangement may exist. A fragment that is no step's reactant has seldom had such a start.", "Of 161 random states and tops on covered faces, a search twice as long from another seed found one lower by over 0.1 eV for 29 (18%), by 1.12 eV at most, and only a higher one for 25. It found one for 1 of the 2 that had none.", "In 14 random cases with no spin in the narrower cells, VASP's r²SCAN+rVV10 gave the saddles' heights over their two ends within 0.008 eV of this program's on average (1.0% of their mean size), and 0.04 eV at worst."], "outcome": "The top is a saddle that was converged on DFT's forces, with a negative curvature along its mode. DFT relaxations from its two sides gave the structures before and after it. Those could stop at 0.05 eV/Å, so either may be a shelf and no true minimum.", "top_above_the_reactants_eV": {"covered": {"rev-vdW-DF2": 2.94, "r²SCAN+rVV10": 3.06, "optB88-vdW": 2.95, "RPBE": 3.03, "range": "0.12 eV, 4% of their mean size (0.12 eV without RPBE)"}, "clean": {"rev-vdW-DF2": 2.59, "r²SCAN+rVV10": 2.7, "optB88-vdW": 2.6, "RPBE": 2.67}}, "rise_of_the_top_from_the_clean_face_eV": {"rev-vdW-DF2": 0.65, "r²SCAN+rVV10": 0.63, "optB88-vdW": 0.67, "RPBE": 0.79, "range": "0.16 eV, 23% of their mean size (0.04 eV without RPBE)", "signs": "agree"}, "rates": {"about": "By transition-state theory, at kT/h over the highest in free energy of the top and the two sides, with no tunnelling, diffusion or count of equivalent paths. Where two fragments meet, a constant is per site, and is to be multiplied by both coverages. The adsorbate's atoms vibrate harmonically on a rigid slab, with imaginary modes and those under 50 cm⁻¹ raised to that, which understates the entropy of what is loosely bound. They leave out the layer's own vibrations and the entropy of its arrangements. The products apart have no energy here, so no rise to them is counted.", "°C": [200, 300, 400], "forward": {"rev-vdW-DF2_zero_point_change_to_the_top_eV": -0.15, "rev-vdW-DF2_prefactor_over_the_top_at_300_°C_per_s": "1.3e+13", "log10_rate_constant_per_s": {"rev-vdW-DF2": [-16.7, -11.4, -7.7], "r²SCAN+rVV10": [-18.0, -12.5, -8.6], "optB88-vdW": [-16.8, -11.5, -7.8], "RPBE": [-17.7, -12.2, -8.4], "range": [1.3, 1.1, 0.9], "range_without_RPBE": [1.3, 1.1, 0.9]}}}, "in_rev-vdW-DF2": {"apart": {"MoCp(CO)2(NO)*": "Mo to 3 Mo; C to 3 Mo (×2); O to 2 Mo (×2); O to 1 Mo; N to 3 Mo", "O*": "O to 3 Mo"}, "along_the_path": {"before": {"eV_against_the_top_on_the_structures_mesh": -1.16, "parting_C10–H11_Å": 1.09, "forming_H11–O18_Å": 2.51, "bonded": "Mo to 3 Mo; C to 3 Mo; O to 2 Mo (×2); N to 3 Mo; O to 3 Mo"}, "top": {"eV_against_the_top_on_the_structures_mesh": 0.0, "parting_C10–H11_Å": 1.42, "forming_H11–O18_Å": 1.18, "bonded": "Mo to 3 Mo; C to 1 Mo; H to 1 Mo; C to 3 Mo; O to 2 Mo (×2); N to 3 Mo; O to 3 Mo"}, "after": {"eV_against_the_top_on_the_structures_mesh": -0.47, "parting_C10–H11_Å": 2.67, "forming_H11–O18_Å": 0.98, "bonded": "Mo to 3 Mo; C to 1 Mo; C to 3 Mo; O to 2 Mo (×2); N to 3 Mo; O to 3 Mo"}}, "at_the_top": {"bonds_to_the_slab_Å": {"Mo1–Mo(s)": [2.85, 2.9, 3.08], "C10–Mo(s)": [2.41], "H11–Mo(s)": [2.08], "C14–Mo(s)": [2.22, 2.27, 2.32], "O15–Mo(s)": [2.12, 2.29], "N16–Mo(s)": [2.09, 2.12, 2.42], "O17–Mo(s)": [2.09, 2.19], "O18–Mo(s)": [2.02, 2.11, 2.32]}, "own_bonds_Å": {"Mo1–C2": 2.36, "Mo1–C4": 2.33, "C2–C4": 1.42, "Mo1–C6": 2.34, "C4–C6": 1.44, "Mo1–C8": 2.36, "C6–C8": 1.41, "Mo1–C10": 2.37, "C2–C10": 1.45, "C8–C10": 1.45, "Mo1–C12": 2.0, "C12–O13": 1.15, "Mo1–C14": 2.03, "C14–O15": 1.36, "Mo1–N16": 2.02, "N16–O17": 1.48, "H11–O18": 1.18}, "bader_charge_e": -3.1, "bader_charges_e": {"Mo1": 1.28, "C2": -0.12, "C4": -0.14, "C6": -0.13, "C8": -0.14, "C10": -0.48, "C12": 0.89, "O13": -1.09, "C14": -0.26, "O15": -1.07, "N16": -0.8, "O17": -0.69, "O18": -1.12}, "work_function_eV": {"the_layer_alone": 5.01, "with_it": 4.62}, "wavenumbers_cm-1": "1079i 65 69 78 90 127 155 175 180 219 292 306 311 325 336 346 357 392 398 408 422 441 452 467 492 564 571 585 605 615 645 794 808 825 831 866 887 987 1026 1044 1046 1074 1141 1161 1270 1325 1363 1382 1424 1988 3112 3113 3141 3152", "to_the_nearest_spectators_Å": ["O18–O(l) 2.95", "H3–O(l) 2.98", "O17–O(l) 3.01"], "structure_Å": "Mo1 0.00 0.00 2.33; C2 -1.01 2.00 3.05; H3 -0.68 2.98 2.72; C4 -0.49 1.32 4.18; H5 0.28 1.68 4.86; C6 -1.23 0.08 4.31; H7 -1.10 -0.65 5.11; C8 -2.16 0.02 3.26; H9 -2.86 -0.80 3.08; C10 -2.04 1.20 2.42; H11 -3.37 1.11 1.92; C12 1.40 -0.84 3.48; O13 2.20 -1.28 4.19; C14 1.70 0.62 1.40; O15 3.04 0.56 1.65; N16 -0.21 -1.74 1.33; O17 0.37 -3.08 1.61; O18 -4.27 0.69 1.28; Mo(s) -1.65 -1.09 -0.04; Mo(s) 1.08 -0.91 -0.15; Mo(s) 0.21 1.68 -0.03; Mo(s) -2.50 1.62 0.10; Mo(s) 2.90 1.67 -0.15; Mo(s) 3.87 -0.88 0.07; Mo(s) -0.78 -3.66 -0.04; Mo(s) 1.88 -3.49 0.07; Mo(s) -4.33 -0.99 0.00; Mo(s) -5.30 1.65 -0.16; O(l) -5.90 -1.77 1.11; O(l) 0.70 5.08 1.11; O(l) -2.19 -4.61 1.15"}}, "notes": ["Some of the clean face's values are from a cell of another width."], "doubts": ["Some of these results are doubtful; see the notes after them."], "notes_on_the_results": {"doubts": ["In rev-vdW-DF2 2 of 4 starts of MoCp(CO)2(NO)* on the clean face didn't stay as they were. The lowest of those became MoCpN(CO)2* + O*, 3.82 eV below the given state, which may be short-lived.", "On PET-MAD 39 of 112 starts of MoCp(CO)2(NO)* on the clean face broke up, so it may split as it lands. Its state is only the lowest that stayed whole."]}, "run_times": ["a search for a fragment's layers with the learned potential PET-MAD (137 atoms): 3,365 s on 16 vCPUs (AMD EPYC).", "anneals by molecular dynamics, and relaxations with a learned potential, and not DFT (108 atoms): 168 s on one shared H100.", "relaxations with a learned potential, and not DFT (108 atoms): 2 s on one shared H100.", "rev-vdW-DF2 relaxation of a slab in our DFT code, 4 runs (108 atoms): 84 to 111 s each on 16 vCPUs (AMD EPYC).", "rev-vdW-DF2 single point on a slab in our DFT code, with a search for lower electronic states, 3 runs (108 atoms): 52 to 416 s each on 16 vCPUs (AMD EPYC).", "a search for a fragment's poses with the learned potential PET-MAD (117 atoms): 1,291 s on 16 vCPUs (AMD EPYC).", "a search for a step's saddles with the learned potential PET-MAD, 3 runs (118 to 126 atoms): 466 to 2,248 s each on 16 vCPUs (AMD EPYC).", "a search for a fragment's poses among spectators with the learned potential PET-MAD (125 atoms): 1,004 s on 16 vCPUs (AMD EPYC).", "rev-vdW-DF2 search for a saddle and its ends in our DFT code, with the learned potential PET-MAD choosing the steps, 3 runs (126 atoms): 1,559 to 2,759 s each on 16 vCPUs (AMD EPYC, Intel Xeon).", "r²SCAN+rVV10 single point on a slab in our DFT code, with a search for lower electronic states, 2 runs (108 to 126 atoms): 346 to 617 s each on 16 vCPUs (AMD EPYC, Intel Xeon).", "optB88-vdW single point on a slab in our DFT code, with a search for lower electronic states, 2 runs (108 to 126 atoms): 77 to 153 s each on 16 vCPUs (AMD EPYC).", "RPBE single point on a slab in our DFT code, with a search for lower electronic states, 2 runs (108 to 126 atoms): 122 to 140 s each on 16 vCPUs (AMD EPYC).", "a run of our DFT code that needed more memory (126 atoms): 594 s on 16 vCPUs (Intel Xeon).", "rev-vdW-DF2 single point on a slab in our DFT code, with a search for lower electronic states (126 atoms): 1,782 s on 32 vCPUs (Intel Xeon).", "rev-vdW-DF2 force constants of an adsorbate by finite differences in our DFT code, 3 runs (126 atoms): 1,634 to 2,766 s each on 16 vCPUs (AMD EPYC, Intel Xeon)."]}